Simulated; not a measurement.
{"formula": "TiV2Co", "space_group": "Immm", "property": "magnetocrystalline anisotropy and orbital moments", "method": {"name": "r²SCAN with spin–orbit coupling, in the projected form, by second variation, summed by tetrahedra", "program": "dft", "known_error": "On 20 ferromagnetic metals in our tests, given their measured structures and orders, it had the measured easy direction for 16 and the anisotropy constant within a factor of two for 10, but another order can reverse its sign. r²SCAN has no unique form for spins that can tilt. On 60 random magnets with small cells, in the DFT code but with smearing, older PAW data and coarser k-meshes, the spin–orbit part in its multicollinear form, which we trust less, differed from the projected form's by a median of 21%, and had the other sign for 6. In the projected form, second variation came within 10% of self-consistent runs for 56 of the 58 of those that had both."}, "notes": ["The anisotropy is for 0 K, and includes the dipolar energy. We haven't tested the orbital moments against measurements.", "The remaining notes are on the crystal's structure and ground state.", "r²SCAN can give a metal moments that are too large, or that the real one lacks, and can choose the wrong order."], "caution": "Some of these results are doubtful; see the notes after them.", "values": {"anisotropy_constant_MJ_per_m3": 0.0049, "anisotropy_energy_meV_per_magnetic_atom": 0.0016, "easy_axis": "a", "hard_axis": "b", "direction_is_clear_of_the_k_point_error": true, "spin_magnetisation_T": 0.14, "orbital_moments_μB": {"spins along a": {"Ti": -0.009, "V": -0.004, "Co": 0.038}, "spins along c": {"Ti": -0.012, "V": -0.001, "Co": 0.038}}}, "structure": {"cell": {"a": 2.979, "b": 4.051, "c": 8.792}, "sites": [["Ti", "2a", 0, 0, 0], ["V", "4j", 0.5, 0, 0.2593], ["Co", "2c", 0.5, 0.5, 0]], "relaxed_in": "r²SCAN", "starting_structure": "a calculated one from the Alexandria database"}, "ground_state": {"method": "r²SCAN", "program": "dft", "energy_above_hull_meV_per_atom": null, "magnetic_order": "ferromagnetic"}, "notes_on_the_results": {"notes": ["Spin–orbit coupling is added to the collinear state by second variation. In r²SCAN the spin moments within atomic spheres are Ti −0.22, Co 1.20 μB.", "The easiest direction is a. Spins along c cost 0.0016 meV per magnetic atom more, and along b, the hardest, 0.0182. The barrier between the first two is K = 0.0049 MJ/m³, to within about 0.0022 from the k-points and how they are summed.", "In meV per magnetic atom, the energy along c less that along a is made of −0.0007 from spin–orbit coupling in second variation with smearing, +0.0001 from removing the smearing and +0.0023 from the dipolar fields between the atoms (without a sample's shape). Half the change in each element's spin–orbit energy is Ti −0.0028, V +0.0073, Co −0.0052. That splits what two elements cause together equally between them, and would add up to the first part if second order were exact.", "Orbital moments are means over a site's atoms, projected on orthogonalised (Löwdin) atomic orbitals, in second variation, and positive where parallel to the atom's spin.", "The anisotropy field 2|K|/M would be 0.089 T and the hardness 0.57, but no field, magnetic hardness or energy product is given as a value where μ₀M is under 0.2 T.", "The elements' parts nearly cancel, so second variation may be far off a self-consistent result.", "The dipolar part is summed over the spin density of the run without spin–orbit coupling. It leaves out each atom's field on itself, taking an atom to be all the points that lie nearest to it. With touching spheres as the atoms, it would be +0.0017 meV per magnetic atom, in place of +0.0023.", "In its projected form, r²SCAN sees the spin density only along the direction that is being tested, so a tilt of the spins away from that direction has no exchange field.", "The finest k-mesh has 7,776 points. The directions' energies are summed on it by tetrahedra, which have no smearing but converge more slowly with the k-mesh. The density, the spin and orbital moments and the elements' shares have a Gaussian smearing of 0.1 eV. The PAW data and the cutoff, of 561 eV, are the defaults of the DFT code.", "The remaining notes are on the crystal's structure and ground state.", "The energy above the hull isn't given."]}, "run_times": {"this_property": ["r²SCAN single point (4 atoms, 972 k-points, spin-polarised): 23 s on 4 vCPUs (Intel Xeon).", "NumPy and SciPy, dipolar sum over the spin density: 2 s on 4 vCPUs (Intel Xeon).", "r²SCAN single point with force-theorem magnetic anisotropy, continued from the converged state (4 atoms, 972 k-points, 7,776-point k-mesh for the non-self-consistent bands, spin-polarised): 2.5 min on 4 vCPUs (Intel Xeon).", "Together these used 12 vCPU-minutes."]}}